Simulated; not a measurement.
{"series": "Ti(N(CH3)2)4* + H* → Ti(N(CH3)2)3* + HN(CH3)2* on C54-TiSi₂(111)", "what_changes": "the layer that covers the face", "about": "These values are gathered from the members' own records, and the series may have further members that aren't given here. A pair of members is compared in the methods that have both. The methods disagree on it if two put it in opposite orders, each by more than any stated margin, and it's otherwise too close to tell if one is within that margin. Signs are counted likewise. A percentage is null where the mean size is within the margin. Agreement between methods doesn't show that they're right.", "quantities": [{"quantity": "the top above the reactants, in eV", "methods_and_checks": ["Plane-wave PAW DFT. rev-vdW-DF2 made the structures and vibrations, from starts that learned potentials proposed, and r²SCAN+rVV10, optB88-vdW and RPBE are single points on those structures. optB88-vdW is close kin to rev-vdW-DF2, so their agreement shows little. RPBE has no dispersion, so it binds large fragments too weakly, to the slab and to each other. A star marks what is adsorbed. Energies are electronic, with no zero-point energy unless they say so. PET-MAD ran with D3 dispersion. A covered cell keeps its whole layer, and no barrier to getting through that is counted. Against 15 barriers of small molecules on Ru, Rh, Ir and NiAl, derived from measurements (three are those of functionals that match molecular beams, one of them RPBE), the mean absolute error was 0.41 eV (46% of the mean size) in rev-vdW-DF2, 0.50 (55%) in r²SCAN+rVV10, 0.35 (39%) in optB88-vdW and 0.16 (18%) in RPBE. On average rev-vdW-DF2 put the 7 from the gas 0.56 eV (77%) too low, the 5 splittings on the surface 0.29 eV (31%) too low and the 3 recombinations 0.28 eV (22%) too high. In rev-vdW-DF2, 29 differences between them of over 0.2 eV (0.87 on average) were 58% off, and 86% had the right sign. So rev-vdW-DF2 missed our pass mark (0.2 eV and 25%, with differences under 50% off and 85% right in sign). RPBE met it. Trends between faces are barely tested. No measured case had a halogen, a precursor or a large ligand, or was on Mo or a silicide. That check is of clean faces. Among spectators only two values were checked, water's binding among O on Ru and CO's barrier to burning among O on Rh (with 0.44 of a layer, against the measured 0.5), and the mean absolute error was 0.18 eV (20% of the mean size) in rev-vdW-DF2, 0.33 (37%) in r²SCAN+rVV10, 0.18 (21%) in optB88-vdW and 0.27 (30%) in RPBE. These are too few for a pass."], "members": [{"member": "none", "note": "On the lowest proposed path DFT couldn't converge this step's saddle, so the barrier is only an estimate, which may be too high or too low.", "r²SCAN+rVV10": 1.4, "optB88-vdW": 1.26, "RPBE": 0.8}, {"member": "H*, 24 in the cell, or 13.2 a nm²", "note": "Its own record lists doubts. ", "optB88-vdW": 2.04}]}]}